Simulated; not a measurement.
{"formula": "CaIr4Ge2", "space_group": "P4_2/mnm", "property": "orbital make-up of the electronic states", "method": {"name": "r²SCAN, with Löwdin's projections of the states", "program": "our DFT code", "known_error": "In our tests on 61 crystals, our DFT code and VASP agreed within 0.05 eV on a centre and 1 point on a share nine times in ten, but another choice of orbitals often changes a share by 10 to 60% of itself, and typically moves a centre by 0.1 eV, or by 0.3 for an early metal's d and 0.7 for a metal's p."}, "notes": ["Our DFT code projects the states on free atoms' orbitals, made orthogonal by Löwdin's method, and our own script averages over energy, so counts and shares are approximate.", "A shell's centre is the mean energy of the middle 80% of its filled states, over all its element's atoms, and its marks are the means around their 10% and 90% points. Its count includes its share of the bonds, so a formally empty shell has one too.", "Energies are from the Fermi level, and states are counted down to −12 eV, or −17 for Ge 4s and Ge 4p. A shell may have gaps between its marks, so its centre is a mean and needn't be a level. Weight in a distant band can pull a mark far out, and the centre too.", "Densities of states are of both spins, and are converged to about 5%, except beside narrow peaks and in dips. Those at the Fermi level are averaged over about 0.1 eV, so beside a steep edge they take in its tail.", "The rest of the states lies in shells that aren't named, such as most elements' outer s, or in no orbital, as between the atoms. Most metals' empty p shells aren't projected on, so their neighbours' counts and shares take in part of that weight.", "The empty d shell of Ca is projected on for the shares, and not for the counts.", "The d shell of Ca is wide enough to take in part of the neighbours' states, so its weight at the Fermi level can be too high.", "These states are calculated without spin–orbit coupling, which would split Ir 5d."], "structure": {"cell": {"a": 7.704, "c": 3.898}, "sites": [["Ca", "2a", 0, 0, 0], ["Ir", "8i", 0.1559, 0.5769, 0], ["Ge", "4f", 0.2742, 0.2742, 0]], "relaxed_in": "r²SCAN", "starting_structure": "a calculated one from the Alexandria database"}, "values": {"filled_shells": {"Ir 5d": {"electrons_per_atom": 8.0, "centre_eV": -3.22, "lower_mark_eV": -6.0, "upper_mark_eV": -0.7}, "Ge 4s": {"electrons_per_atom": 1.4, "centre_eV": -9.85, "lower_mark_eV": -11.1, "upper_mark_eV": -4.2}, "Ge 4p": {"electrons_per_atom": 3.0, "centre_eV": -4.28, "lower_mark_eV": -6.9, "upper_mark_eV": -1.5}}, "states_at_the_fermi_level_per_eV_per_atom": 0.36, "mean_states_per_eV_per_atom_in_ranges_from_the_fermi_level": {"−1.5 to 0 eV": 0.78, "−0.3 to 0 eV": 0.67, "0 to 0.3 eV": 0.35, "0 to 1.5 eV": 0.44}, "shares_at_the_fermi_level_percent": {"Ir 5d": 75, "Ge 4p": 10, "Ca 3d": 4, "Ge 4s": 2, "the rest": 10}, "states_at_the_fermi_level_per_eV_per_atom_of_its_element": {"Ca 3d": 0.096, "Ir 5d": 0.47, "Ge 4s": 0.024, "Ge 4p": 0.13}}, "ground_state": {"method": "r²SCAN", "program": "our DFT code", "energy_above_hull_meV_per_atom": 43, "magnetic_order": "none"}, "notes_on_the_results": {"notes": ["Within 1.5 eV of the Fermi level the density of states, per eV and atom and averaged over about 0.1 eV, is highest (0.92) at −0.90 eV. Within 1.5 eV of the Fermi level it is lowest (0.32) at +0.30 eV."]}, "run_times": {"this_property": ["Our DFT code, r²SCAN single point with density of states, 2 runs (14 atoms, 225 k-points, 1,377-point k-mesh for the density of states): 18 to 33 s each on 16 vCPUs.", "Of these, the runs added for the analysis of the shells (methods run: r²SCAN) used 4.8 vCPU-minutes.", "Of these, the runs added for the analysis of the Fermi level (methods run: r²SCAN) used 8.8 vCPU-minutes.", "A calculation may also rest on runs that weren't added for it."]}}